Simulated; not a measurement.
{"formula": "SrZnO2", "space_group": "Pnma", "property": "vacancy", "of": {"defect": "O vacancy", "site": ["O", "4c", 0.2619, 0.25, 0.4585], "charge": 0}, "method": {"name": "r²SCAN supercell, relaxed in a fixed cell", "program": "dft", "known_error": "In 25 pure metals the vacancy's energy was 0.3 eV from the measured one on average and up to 1.1 eV off, and O's in twelve oxides 0.8 eV and up to 1.9; no alloy or metallic compound was checked, and of magnetic compounds only two oxides, whose O vacancies were 0.3 and 0.9 eV too high."}, "notes": ["It is in a supercell of 96 atoms that repeats every 11.6 Å.", "In the compound the chemical potential of O is at most its element's, and wherever it is lower, the vacancy costs less by as much.", "Only the neutral defect was calculated, though in a crystal with a gap a charged one may cost less.", "An element's sites are numbered in the order in which the structure lists them.", "The remaining notes are on the crystal's structure and ground state.", "The gap in r²SCAN is typically 20 to 30% too narrow, by our tests."], "caution": "The crystal's structure or ground state is in some doubt; see the notes after the results.", "values": {"formation_energy_with_its_atom_put_in_its_element_eV": 4.75, "the_same_with_no_atom_moved_eV": 5.07, "element_as": "O₂ molecules", "change_of_net_moment_muB": 0.0}, "structure": {"cell": {"a": 5.818, "b": 3.337, "c": 11.331}, "sites": [["Sr", "4c", 0.1924, 0.25, 0.1311], ["Zn", "4c", 0.2935, 0.25, 0.8689], ["O", "4c", 0.049, 0.25, 0.7418], ["O", "4c", 0.2619, 0.25, 0.4585]], "relaxed_in": "r²SCAN", "starting_structure": "a measured one from the Crystallography Open Database"}, "ground_state": {"method": "r²SCAN", "program": "dft", "energy_above_hull_meV_per_atom": 0, "magnetic_order": "none"}, "notes_on_the_results": {"notes": ["Of the sites that DFT relaxed, the cheapest is O2.", "Relaxing moves the nearest atoms: 2 Zn by 0.23 Å inwards on average. The only distance that shortens by 0.4 Å or more, to under 3.6 Å, is Zn–Zn, from 3.34 to 2.81 Å.", "The crystal's gap in r²SCAN is 2.78 eV, and the vacancy leaves 2.0 electrons in it, about 0.8 eV above the valence band.", "A learned potential (PET-OMat) gave DFT its first guesses, and found no other low minimum by pushing the atoms around this vacancy. Also relaxed: O1, 0.34 eV higher (its largest move is Zn's 0.43 Å, its tightest new contact is Zn–Zn at 3.22 Å and its highest filled level lies about 1.1 eV above the valence band).", "The remaining notes are on the crystal's structure and ground state.", "Learned potentials relaxed some other structures of this formula and put them higher, and DFT didn't calculate them, so one may still be lower."]}, "run_times": {"this_property": ["The learned potential PET-OMat, relaxations of a supercell with a vacancy (95 atoms, 2 defect positions): 67 s on 16 vCPUs (AMD EPYC).", "r²SCAN relaxation in a fixed cell, 3 runs (4 k-points): from 11 s (96 atoms, 4 steps) to 14 s (95 atoms, 6 steps) on one H100 GPU, summing to 38 s.", "r²SCAN relaxation in a fixed cell (95 atoms, 4 k-points, 7 steps): 4.0 min on 16 vCPUs (Intel Xeon 6975P-C).", "r²SCAN single point, 7 runs: from 9 s (16 atoms, 24 k-points) to 44 min (95 atoms, 4 k-points, spin-polarised) on 4 vCPUs, summing to 85 min.", "r²SCAN single point, 2 runs (95 atoms, 4 k-points, spin-polarised): 8 s each on one H100 GPU.", "r²SCAN single point, 2 runs (95 atoms): 79 s (16 k-points) and 2.0 min (4 k-points, spin-polarised) on 16 vCPUs (Intel Xeon 6975P-C).", "Together these used 7.9 vCPU-hours and 53 s of an H100.", "Its runs, timed or not, include those on the perfect crystal, but not any shared ones behind its element's energy."]}}